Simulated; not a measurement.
{"formula": "HfZr3C4", "space_group": "Pm-3m", "property": "plasma frequency and Fermi velocity", "method": {"name": "r²SCAN", "program": "The DFT code and BoltzTraP2 26.3.1", "known_error": "In our tests on 28 metals, its plasma frequencies missed the measured ones by 13% in the median and were mostly too high, most of all in the magnets Fe and FeSn, at 1.7 and 2.6 times the measured."}, "notes": ["BoltzTraP2 interpolated the bands from 489 irreducible k-points. The sums over the Fermi surface are at 300 K, without spin–orbit coupling. The plasma frequency is Drude's, unscreened. All electrons are taken to have one mean free path λ, which isn't calculated. Correlations that make electrons heavier are left out."], "structure": {"cell": {"a": 4.694}, "sites": [["Hf", "1a", 0, 0, 0], ["Zr", "3c", 0, 0.5, 0.5], ["C", "1b", 0.5, 0.5, 0.5], ["C", "3d", 0.5, 0, 0]], "relaxed_in": "r²SCAN", "starting_structure": "a calculated one from the Alexandria database"}, "values": {"plasma_frequency_eV": 2.91, "rms_fermi_velocity_1e5_m_per_s": 5.9, "resistivity_times_mean_free_path_1e-16_ohm_m2": 36.7}, "ground_state": {"method": "r²SCAN", "program": "dft", "energy_above_hull_meV_per_atom": 4, "magnetic_order": "none"}, "notes_on_the_results": {"notes": ["On their own k-mesh, these sums have 0.12 states per eV and atom at the Fermi level."]}, "run_times": {"this_property": ["r²SCAN single point with band energies, 3 runs (8 atoms, 500 k-points): from 7 s (bands at 40 k-points) to 15 s (bands at 204 k-points) on 4 vCPUs (AMD EPYC), summing to 32 s.", "r²SCAN single point with band energies, 4 runs (8 atoms, 500 k-points): from 7 s (bands at 489 k-points) to 10 s (bands at 320 k-points) on 16 vCPUs (AMD EPYC), summing to 35 s.", "BoltzTraP2, band interpolation and Boltzmann transport, 4 runs (8 atoms, 9 bands): from 14 s (40 irreducible k-points) to 21 s (489 irreducible k-points) on 4 vCPUs (AMD EPYC), summing to 66 s.", "Together these used 16 vCPU-minutes."]}}